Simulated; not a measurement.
{"step": "SiClI* → SiI* + Cl*", "face": "NiSi(111)", "about": "Part of a network of reactions for the thermal atomic layer deposition of NiSi on itself. The slab was cut from the crystal at rev-vdW-DF2's lattice (a = 5.156, b = 3.364, c = 5.600 Å), and is 8.2 Å thick, with its lowest 57% of atoms held and Ni and Si outermost. In rev-vdW-DF2 it had the lowest surface energy, by only 1 to 3%, of 39 endings of 9 low-index faces that aren't polar, each in its smallest cell, at chemical potentials midway between those of the film's equilibria with its two neighbouring solids. In rev-vdW-DF2's tests of this slab with Cl, CO and an adatom, a finer k-mesh than the energies' moved an energy of adsorption by up to 0.01 eV (0.8%), a wider cell (where the site was the same) by 0.009 eV (0.7%), and more held layers by 0.03 eV (2.3%), where the percentages are of those energies' mean size.", "method": "Plane-wave PAW DFT in our DFT code. rev-vdW-DF2 made the structures and vibrations, from starts that learned potentials proposed, and r²SCAN+rVV10, optB88-vdW and RPBE are single points on those structures. optB88-vdW is close kin to rev-vdW-DF2, so their agreement shows little, and RPBE has no dispersion, so it binds large fragments too weakly. A star marks what is adsorbed. Each fragment is alone in its cell on a clean face, where a film that grows is crowded and rough. Energies are electronic, with no zero-point energy unless they say so. The slab is Ni42Si48, with its lowest 51 atoms held, in a cell of 1.16 nm² by 25 Å, with a dipole correction. Its k-mesh is 2×2 shifted for structures and 3×3 shifted for energies, which are extrapolated from a Gaussian smearing of 0.2 eV. Each energy had a search for lower electronic states. rev-vdW-DF2's also tested for a magnet, and the other methods have spin only where it found one. Wavenumbers are with the slab held still, so by the reduced mass the stretch of a bond to one of its atoms is too low, by up to about half where that atom is much the lighter. Reactants and products are each at their lowest found, and apart, from runs that aren't among those timed here. Atoms count as bonded within 1.22 times the sum of their covalent radii plus 0.1 Å, and hollows of different stacking aren't told apart.", "search": "The learned potential PET-MAD began 18 scans and 40 guesses with the bonds half made, and refined the lowest, which it also tried at 24 other places. Another learned potential climbed from 32 copies of the lowest tops. DFT tried 3 of the lowest paths, and a lower one may exist. Moves between sites and conformers are taken to be faster than the step. One calculator jumped between all these structures, which is the likely cause of any warning on its trajectory's energy.", "known_errors": ["Against 15 barriers of small molecules on Ru, Rh, Ir and NiAl, derived from measurements (three are those of functionals that match molecular beams, one of them RPBE), the mean absolute error was 0.41 eV (46% of the mean size) in rev-vdW-DF2, 0.50 (55%) in r²SCAN+rVV10, 0.35 (39%) in optB88-vdW and 0.16 (18%) in RPBE. On average rev-vdW-DF2 put the 7 from the gas 0.56 eV (77%) too low, the 5 splittings on the surface 0.29 eV (31%) too low and the 3 recombinations 0.28 eV (22%) too high. In rev-vdW-DF2, 29 differences between them of over 0.2 eV (0.87 on average) were 58% off, and 86% had the right sign. So rev-vdW-DF2 missed our pass mark (0.2 eV and 25%, with differences under 50% off and 85% right in sign). RPBE met it. Trends between faces are barely tested. No measured case had a halogen, a precursor or a large ligand, or was on Mo or a silicide.", "A random 162 steps were searched again on PET-MAD alone, about three times as hard and from another seed. In rev-vdW-DF2 its top was over 0.1 eV lower (about 14% of a typical barrier) in 24, and that much higher in 11. Only 10 of the lower ones were converged saddles that lead to the products, and those were at most 0.5 eV lower.", "As a test of the program alone, VASP made r²SCAN+rVV10 single points on the same structures for 1099 steps of smaller fragments without spin. Its barriers differed from our DFT code's by a mean 0.004 eV (0.6% of their mean size), and by at most 0.03."], "outcome": "On the lowest proposed path DFT found no saddle, and its start relaxed straight to the products. The top is no stationary point: DFT relaxed it with its reacting coordinates held where PET-MAD's path was highest, and with springs on any other bond within the adsorbate that was about to part.", "top_above_the_reactants_eV": {"r²SCAN+rVV10": 0.26, "optB88-vdW": 0.19, "RPBE": 0.26}, "reaction_energy_eV": {"rev-vdW-DF2": -0.8, "r²SCAN+rVV10": -0.81, "optB88-vdW": -0.79, "RPBE": -0.91, "range": "0.12 eV, 15% of their mean size (0.02 eV without RPBE)", "signs": "agree"}, "rates": {"about": "By transition-state theory, at kT/h over the highest in free energy of the top and the two sides, with no tunnelling, diffusion or count of equivalent paths. Where two fragments meet, a constant is per site, and is to be multiplied by both coverages. The adsorbate's atoms vibrate harmonically on a rigid slab, with imaginary modes and those under 50 cm⁻¹ raised to that, which understates the entropy of what is loosely bound.", "°C": [200, 300, 400], "forward": {"rev-vdW-DF2_zero_point_change_to_the_top_eV": -0.01, "rev-vdW-DF2_prefactor_over_the_top_at_300_°C_per_s": "1.7e+12", "log10_rate_constant_per_s": {"rev-vdW-DF2": [10.7, 11.0, 11.2], "r²SCAN+rVV10": [9.6, 10.0, 10.4], "optB88-vdW": [10.3, 10.7, 10.9], "RPBE": [9.6, 10.0, 10.4], "range": [1.1, 1.0, 0.8], "range_without_RPBE": [1.1, 1.0, 0.8]}}, "backward": {"rev-vdW-DF2_zero_point_change_to_the_top_eV": -0.01, "rev-vdW-DF2_prefactor_over_the_top_at_300_°C_per_s": "2.3e+12", "log10_rate_constant_per_s": {"rev-vdW-DF2": [2.3, 4.1, 5.3], "r²SCAN+rVV10": [1.0, 3.0, 4.4], "optB88-vdW": [2.0, 3.8, 5.1], "RPBE": [0.0, 2.2, 3.7], "range": [2.3, 1.9, 1.6], "range_without_RPBE": [1.3, 1.1, 0.9]}}}, "in_rev-vdW-DF2": {"apart": {"SiClI*": "Si to 1 Ni and 3 Si; I to 1 Si", "Cl*": "Cl to 1 Si", "SiI*": "Si to 2 Ni and 3 Si"}, "along_the_path": {"top": {"eV_against_the_top_on_the_structures_mesh": 0.0, "parting_Cl1–Si2_Å": 3.12, "bonded": "Cl to 1 Si; Si to 1 Ni and 2 Si; I to 1 Ni and 1 Si"}, "after": {"eV_against_the_top_on_the_structures_mesh": -0.51, "parting_Cl1–Si2_Å": 3.41, "bonded": "Cl to 1 Si; Si to 2 Ni and 3 Si; I to 1 Si"}}, "at_the_top": {"bonds_to_the_slab_Å": {"Cl1–Si(s)": [2.12], "Si2–Si(s)": [2.37, 2.41], "Si2–Ni(s)": [2.39], "I3–Ni(s)": [2.73], "I3–Si(s)": [3.04]}, "own_bonds_Å": {"Si2–I3": 2.75}, "bader_charge_e": -0.76, "bader_charges_e": {"Cl1": -0.72, "Si2": 0.22, "I3": -0.26}, "work_function_eV": {"clean": 4.92, "with_it": 4.87}, "d_band_centre_of_the_bonded_atoms_when_clean_eV": -2.02, "largest_move_of_a_slab_atom_Å": 0.71, "wavenumbers_cm-1": "14 46 67 82 95 207 226 300 306", "structure_Å": "Cl1 0.00 0.00 2.13; Si2 -2.76 0.95 1.05; I3 -5.09 1.56 2.38; Si(s) 0.16 -0.09 0.01; Si(s) -2.31 2.83 -0.32; Si(s) -3.19 -1.07 -0.20; Ni(s) -4.79 0.76 -0.21; Si(s) -4.98 3.00 -0.29"}}, "notes": ["Another path has a saddle in rev-vdW-DF2, at +0.30 eV from this top.", "Past the top further bonds part, to give Cl* + I* + Si*, so the path doesn't end at the equation's products, and any backward rate follows only from detailed balance."], "notes_on_the_results": {"doubts": ["SiClI* moves an atom of the slab by 0.89 Å, so it doesn't simply lie on the face as that was cut."]}, "run_times": ["a search for a fragment's poses with the learned potential PET-MAD (93 atoms): 359 s on 16 vCPUs (Intel Xeon).", "a search for a step's saddles with the learned potential PET-MAD (93 atoms): 907 s on 16 vCPUs (AMD EPYC).", "rev-vdW-DF2 search for a saddle and its ends in our DFT code, with the learned potential PET-MAD choosing the steps, 2 runs (93 atoms): 377 to 2,954 s each on 16 vCPUs (AMD EPYC, Intel Xeon).", "rev-vdW-DF2 relaxation of a slab in our DFT code (90 atoms): 40 s on 16 vCPUs (AMD EPYC).", "rev-vdW-DF2 single point on a slab in our DFT code, with a search for lower electronic states, 3 runs (90 to 93 atoms): 27 to 419 s each on 16 vCPUs (AMD EPYC, Intel Xeon).", "r²SCAN+rVV10 single point on a slab in our DFT code, with a search for lower electronic states, 2 runs (90 to 93 atoms): 126 to 243 s each on 16 vCPUs (AMD EPYC, Intel Xeon).", "optB88-vdW single point on a slab in our DFT code, with a search for lower electronic states, 2 runs (90 to 93 atoms): 44 to 103 s each on 16 vCPUs (AMD EPYC, Intel Xeon).", "RPBE single point on a slab in our DFT code, with a search for lower electronic states, 2 runs (90 to 93 atoms): 29 to 40 s each on 16 vCPUs (AMD EPYC).", "searches for saddles and their ends with a learned potential, and not DFT (93 atoms): 19 s on one shared H100.", "rev-vdW-DF2 force constants of an adsorbate by finite differences in our DFT code (93 atoms): 335 s on 16 vCPUs (Intel Xeon)."]}